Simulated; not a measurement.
{"formula": "BaFeTeO6", "space_group": "C2", "property": "surface energy and band edges", "of": {"face": "(1 1 0)", "terminations": ["Fe, with 2 O at 0.24 Å beneath it as cut", "BaO2, with Te at 1.47 Å beneath it as cut"]}, "method": {"name": "r²SCAN on a slab, with HSE06 for the band edges that are marked so", "program": "dft"}, "notes": ["The cut breaks 6.8 Ba–O (2.70 to 2.71 Å) and 6.8 Fe–O (1.88 to 2.10 Å) bonds per nm², for the two new faces together.", "The slab's two sides differ, so its energy and stress are their means, and any pair of numbers is in the order of the terminations.", "The slab is bare and stoichiometric. A learned potential (PET-OMat) chose its cut and starting positions, from which r²SCAN relaxed it, with its middle held.", "The values leave out spin–orbit coupling.", "The remaining notes are on the crystal's structure and ground state.", "r²SCAN can choose the wrong magnetic order, or give one to a crystal that really has none."], "caution": "Some of these results are doubtful; see the notes after them.", "values": {"mean_surface_energy_J_per_m2": null, "ionisation_energy_eV": null, "electron_affinity_eV": null}, "structure": {"cell": {"a": 5.286, "b": 8.738, "c": 5.794, "beta": 91.95}, "sites": [["Ba", "2a", 0, 0, 0], ["Fe", "2b", 0, 0.6752, 0.5], ["Te", "2b", 0, 0.3368, 0.5], ["O", "4c", 0.1093, 0.5137, 0.6859], ["O", "4c", 0.1839, 0.2059, 0.7041], ["O", "4c", 0.1936, 0.8169, 0.6758]], "relaxed_in": "r²SCAN", "starting_structure": "a calculated one from the Alexandria database", "slab": {"atoms": 54, "thickness_A": 27.1, "surface_cell": {"a": 5.11, "b": 5.79, "gamma": 91.0}}}, "ground_state": {"method": "r²SCAN", "program": "dft", "energy_above_hull_meV_per_atom": 0, "magnetic_order": "antiferromagnetic"}, "notes_on_the_results": {"notes": ["Those differ slightly, which adds to the error of any difference between the runs, and can by itself fail a check.", "The slab, or the cell that it's set against, may not have kept the crystal's state of spins and orbitals, since the slab has under a quarter of that cell's gap. So its figures are unreliable, and none is given as a value.", "In r²SCAN+U (U = 2.5 eV on Fe) the crystal has a gap of 0.41 eV. Here it's relaxed and cut without the U, which our slabs keep only for closed shells, or for magnets with a clear gap. The slab's d or f electrons may still have settled in other orbitals than the crystal's, which isn't checked directly.", "The remaining notes are on the crystal's structure and ground state.", "The crystal's relaxation began in space group P312 with 9 atoms in the primitive cell, and didn't keep that symmetry.", "Without a U, the gap in r²SCAN of a compound with moments on an open d shell can be several times too narrow."], "on_the_method": {"known_error": "None applies, since it gives no value."}}, "run_times": {"this_property": ["The learned potential PET-OMat, first guess at the structure, which DFT may not use (18 atoms): 10 s on 4 vCPUs (Intel Xeon).", "The learned potential PET-OMat, screening and relaxations of candidate slabs, 6 runs: from 96 s (at most 96 atoms, 1 face) to 8.9 min (at most 96 atoms, 13 faces) on 16 vCPUs (AMD EPYC), summing to 21 min.", "r²SCAN single point, 32 runs (spin-polarised): from 20 s (18 atoms, 120 k-points) to 14 min (90 atoms, 48 k-points, cell with vacuum) on 16 vCPUs (AMD EPYC), summing to 1.9 h.", "r²SCAN single point (108 atoms, 55 k-points, spin-polarised, cell with vacuum): 15 min on 32 vCPUs (AMD EPYC).", "r²SCAN relaxation in a fixed cell, 7 runs (spin-polarised, cell with vacuum): from 72 s (36 atoms, 15 k-points, 6 steps) to 8.2 min (54 atoms, 56 k-points, 10 steps) on 16 vCPUs (AMD EPYC), summing to 30 min.", "HSE06 single point with band energies (18 atoms, 24 k-points, bands at 3 k-points, spin-polarised): 45 s on 16 vCPUs (AMD EPYC).", "r²SCAN single point with band energies (18 atoms, 24 k-points, bands at 1 k-point, spin-polarised): 24 s on 4 vCPUs (AMD EPYC).", "r²SCAN single point with band energies, 3 runs (spin-polarised): from 17 s (18 atoms, 72 k-points, bands at 1 k-point) to 4.7 min (90 atoms, 12 k-points, bands at 17 k-points, cell with vacuum) on 16 vCPUs (AMD EPYC), summing to 8.8 min.", "HSE06 single point, with its SCF unconverged (36 atoms, 16 k-points, spin-polarised, cell with vacuum): 6.6 min on 16 vCPUs (AMD EPYC).", "HSE06 single point (36 atoms, 16 k-points, spin-polarised, cell with vacuum): 3.0 h on 16 vCPUs (AMD EPYC).", "HSE06 single point, 2 runs (spin-polarised, cell with vacuum): 2.1 min (36 atoms, 8 k-points) and 5.3 min (54 atoms, 6 k-points) on 16 vCPUs (AMD EPYC).", "Together these used 106 vCPU-hours.", "These runs were for 8 cuts of its faces together."]}}